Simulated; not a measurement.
{"formula": "Ta2Ru5P", "space_group": "Pbam", "property": "Mössbauer parameters", "of": {"nucleus": "99Ru"}, "method": {"name": "r²SCAN", "program": "dft", "known_error": "In our tests its isomer shifts missed 11 measured ones by 0.06 mm/s on average, of a range of 1.9."}, "notes": ["The parameters are for atoms at rest. Velocities are for the γ ray of 89.4 keV. The coupling is eQVzz, for the excited level's tabulated quadrupole moment Q of +231 mb (Stone, IAEA, INDC(NDS)-0833, 2021). A site's number counts its element's sites in the structure's order.", "The isomer shift is against Ru metal, from the density at the nucleus by a straight line that is fitted to the measured shifts of 11 sites. Four of those are complex ions, which we calculated in salts of our own choice. We haven't compared this nucleus's calculated couplings with measured ones.", "Spin–orbit coupling is left out, which can move the gradients at and beside Ta. In our tests it moved some heavy elements' by next to nothing, and Bi's in Bi₂Se₃ by over half."], "structure": {"cell": {"a": 5.403, "b": 10.47, "c": 4.007}, "sites": [["Ta", "4g", 0.1591, 0.1429, 0], ["Ru", "2b", 0, 0, 0.5], ["Ru", "4g", 0.1704, 0.3975, 0], ["Ru", "4h", 0.0895, 0.7433, 0.5], ["P", "2d", 0, 0.5, 0.5]], "relaxed_in": "r²SCAN", "starting_structure": "a guess, made by putting other elements into another crystal's structure, and relaxing or resizing it with learned potentials"}, "values": {"sites": {"Ru1": {"isomer_shift_mm_per_s": -0.19, "quadrupole_coupling_mm_per_s": 0.75, "Vzz_1e21_V_per_m2": 9.74, "asymmetry": 0.27, "Vzz_axis": "at 54° to its shortest bond (to Ta)"}, "Ru2": {"isomer_shift_mm_per_s": -0.23, "quadrupole_coupling_mm_per_s": -0.12, "Vzz_1e21_V_per_m2": -1.53, "asymmetry": 0.43, "Vzz_axis": "at 81° to its shortest bond (to P)"}, "Ru3": {"isomer_shift_mm_per_s": -0.11, "quadrupole_coupling_mm_per_s": 0.45, "Vzz_1e21_V_per_m2": 5.83, "asymmetry": 0.32, "Vzz_axis": "at 40° to its shortest bond (to P)"}}, "mean_isomer_shift_mm_per_s": -0.18}, "ground_state": {"method": "r²SCAN", "program": "dft", "energy_above_hull_meV_per_atom": 0, "magnetic_order": "none"}, "notes_on_the_results": {"notes": ["By Löwdin's projections, Ru1's d orbitals hold 7.36 electrons, and dxy + dx²−y² − (dxz + dyz)/2 − dz² is +0.02, with z along the axis of Vzz; Ru2's d orbitals hold 7.40 electrons, and dxy + dx²−y² − (dxz + dyz)/2 − dz² is −0.06, with z along the axis of Vzz; Ru3's d orbitals hold 7.35 electrons, and dxy + dx²−y² − (dxz + dyz)/2 − dz² is +0.07, with z along the axis of Vzz. These counts move charge from anions to cations, so they compare only between sites with like neighbours, and to about 0.03 electron. A positive imbalance makes Vzz more positive, but uneven p orbitals, which aren't counted, often outweigh it."]}, "run_times": {"this_property": ["r²SCAN single point with electric field gradients, 2 runs (16 atoms): 14 s (384 k-points) and 33 s (768 k-points) on 16 vCPUs (Intel Xeon).", "r²SCAN single point (16 atoms, 384 k-points): 23 s on 16 vCPUs (Intel Xeon).", "Together these used 19 vCPU-minutes."]}}